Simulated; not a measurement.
{"formula": "LiBeP", "space_group": "P4/nmm", "property": "point defect", "of": {"defect": "P vacancy"}, "method": {"name": "HSE06 supercell at one k-point, with the atoms held where r²SCAN left them after a search in PBEsol, and corrected for its size", "program": "VASP 6.6.1, with our DFT code for the band gap and the permittivities, and pydefect 0.10.1 for the correction", "known_error": "Seven anion vacancies' levels were 0.5 eV from measured ones on average."}, "notes": ["Charges from +3 to −1 were calculated, in a supercell of 60 atoms whose images lie 10.1 Å apart. There, at one mean-value k-point, away from Γ, VASP relaxed 14 defect structures with PBEsol, and then, with r²SCAN, the best at each charge that the defect held. A relaxation stops, often at its first step in the second functional, once it is predicted to gain under 4 meV more in the first or 8 meV in the second, and that gain is counted. One that runs out of steps may have up to 50 meV left. The size correction (after Kumagai and Oba) uses a static permittivity of 10.9 to 16.4 by axis.", "The remaining notes are on the crystal's structure and ground state.", "The gap in r²SCAN is typically 20 to 30% too narrow, by our tests."], "caution": "Some of these results are doubtful; see the notes after them.", "values": {"host_band_gap_eV": 1.77, "stable_charges": [1, 0], "transition_levels": [{"charges": "+1/0", "above_valence_band_eV": null, "below_conduction_band_eV": null}]}, "structure": {"origin_choice": 2, "cell": {"a": 3.608, "c": 6.003}, "sites": [["Li", "2c", 0.25, 0.25, 0.3535], ["Be", "2a", 0.75, 0.25, 0], ["P", "2c", 0.25, 0.25, 0.783]], "relaxed_in": "r²SCAN", "starting_structure": "a measured one from the Crystallography Open Database"}, "ground_state": {"method": "r²SCAN", "program": "our DFT code", "energy_above_hull_meV_per_atom": 0, "magnetic_order": "none"}, "notes_on_the_results": {"notes": ["VASP then ran HSE06 on four of the defect's structures and on the perfect cell, with the atoms held. Those are the states that were stable in r²SCAN or might become so, and the hybrid hasn't tested any other charge. The valence-band top is the perfect cell's highest level, moved by r²SCAN's step from its k-point to the true top, and the gap of 1.8 eV is HSE06's by our DFT code.", "A carrier is widely spread in the hybrid. In so small a cell its exchange with itself and the size correction then make its level too deep, so that isn't settled.", "As the Fermi level rises through the gap, the defect's charge goes from +1 to 0. (+1/0) isn't settled, and came out 1.74 eV above the valence-band top and 0.03 eV below the conduction-band bottom. No negative state was found to be stable in the gap (though the crossing (0/−1) lies only 0.47 eV inside the conduction band).", "Counting from the valence-band top, the study from r²SCAN's energies, in the same gap, has (+1/0) at 1.73 eV.", "At a charge of +1, its 4 nearest Be (at first 2.23 Å away) move by under 0.05 Å on average, and its 5 nearest Li (at first 2.58 to 2.68 Å away) move about 0.1 Å outwards. At a charge of 0, with one unpaired electron, its 4 nearest Be (at first 2.23 Å away) move by under 0.05 Å on average, and its 5 nearest Li (at first 2.58 to 2.68 Å away) move by up to 0.1 Å outwards and 0.1 Å inwards.", "At a charge of 0 a carrier has a wide orbital, which in so small a cell gains up to 0.17 eV too much by exchange with itself, so it may be bound that much less."]}, "run_times": {"this_property": ["Our DFT code, r²SCAN single point (6 atoms, 128 k-points): 7 s on 4 vCPUs (Intel Xeon Platinum 8259CL).", "Our DFT code, HSE06 single point with band energies (6 atoms, 128 k-points, bands at 3 k-points): 17 s on 16 vCPUs (AMD EPYC).", "Our DFT code, r²SCAN single point with band energies (6 atoms, 216 k-points, bands at 4 k-points): 5 s on 4 vCPUs (AMD EPYC).", "Our DFT code, r²SCAN DFPT Γ-point phonons, permittivity and Born charges with their ground state (6 atoms, 192 k-points, 600-point k-mesh for the density and further k-points of its own for the field's response): 35 s on 4 vCPUs (AMD EPYC).", "pydefect, finite-size charge corrections, 19 runs: 2 to 3 s each on 4 vCPUs (AMD EPYC), summing to 45 s.", "Its runs, timed or not, include those on the perfect crystal, and the semilocal search for the defect's structures."]}}